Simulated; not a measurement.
{"formula": "Ag2CuMgF6", "space_group": "P2_1/c", "property": "relaxed structure and formation energy", "method": {"name": "r²SCAN+U (U = 3 eV on Cu)", "program": "dft", "known_error": "On oxides, oxysalts and halides of mono- and divalent Cu in our tests, each left out of the fit of its elements' energies, it missed measured formation enthalpies by 0.02 eV per atom on average. Its competing phases and elements may have used any of our builds. Put on one zero, their energies agreed within 0.13 meV per atom in nine of ten, but about one magnetic run in fifty ended in another state."}, "notes": ["A learned potential took the relaxation's first steps, and DFT finished it. No distortion of lower symmetry was looked for, except any that an order of spins or orbitals brings, so the crystal may be unstable against one.", "The hull is built from a list of measured and predicted phases of these elements, in the same method. Most of those were relaxed by a learned potential and then loosely by DFT, which in a few left the potential's cell as it was.", "The energies of the metals with a U, and of O₂, F₂ and Cl₂, each have a shift that is fitted to measured formation enthalpies.", "A label such as F1 counts that element's sites, in the structure's order.", "The formation energy is relative to fcc Ag, Cu's fitted energy, hcp Mg and F₂'s fitted energy.", "Our list of phases has no other structure of this formula, so none was compared.", "In our tests on five chlorides and bromides, the gap in r²SCAN with a U was up to 1.5 eV too narrow. We have tested no fluoride, whose gap may be several eV too narrow.", "r²SCAN+U can choose the wrong magnetic order, or give one to a crystal that really has none.", "Where Cu is beyond divalent, the gap and the moments can be false: r²SCAN with a U gave both to LaCuO₃, whose films are paramagnetic metals (Wang et al., arXiv:2504.07369, 2025)."], "caution": "Some of these results are doubtful; see the notes after them.", "values": {"formation_energy_eV_per_atom": -2.186, "energy_above_hull_meV_per_atom": 12, "band_gap_eV": 2.14, "gap_is_direct": true, "least_direct_gap_eV": 2.14, "density_g_per_cm3": 5.73, "volume_Å3_per_atom": 12.11, "magnetic_order": "antiferromagnetic", "kind_of_order_is_decided_in_this_method": false, "net_moment_μB_per_formula_unit": 0.0, "dimensions_of_bonding": 3, "is_polar": false, "nearest_neighbours_Å": {"Cu–F": 1.89, "Mg–F": 1.97, "Ag–F": 2.43}, "neighbours": {"Ag": "8 F at 2.43 to 2.77 Å [1 more F at 3.08 Å]", "Cu": "6 F (2 at 1.89 and 4 at 2.09 Å) [CuF₆ octahedron, uneven bonds]", "Mg": "6 F (2 at 1.97, 2 at 1.98 and 2 at 2.00 Å) [MgF₆ octahedron]", "F1": "1 Cu at 1.89 Å, 1 Mg at 2.00 Å and 2 Ag at 2.45 and 2.65 Å", "F2": "1 Mg at 1.98 Å, 1 Cu at 2.09 Å and 3 Ag (1 at 2.43, 1 at 2.66 and 1 at 2.77 Å)", "F3": "1 Mg at 1.97 Å, 1 Cu at 2.09 Å and 3 Ag (1 at 2.45, 1 at 2.67 and 1 at 2.72 Å)"}, "shortest_distances_of_other_pairs_Å": {"Ag–Mg": 3.28, "Ag–Cu": 3.28, "Cu–Mg": 3.8, "Ag–Ag": 3.81}, "lowest_mixture_of_other_formulas": [{"formula": "Ag2CuF4", "space_group": "P2_1/c", "share_of_atoms": 0.7, "formation_energy_eV_per_atom": -1.491, "structure_is_from": "our own calculations"}, {"formula": "MgF2", "space_group": "P4_2/mnm", "share_of_atoms": 0.3, "formation_energy_eV_per_atom": -3.849, "structure_is_from": "the Materials Project"}], "energy_above_that_mixture_meV_per_atom": 12}, "structure": {"cell": {"a": 5.632, "b": 5.654, "c": 9.422, "beta": 126.17}, "sites": [["Ag", "4e", 0.2567, 0.0277, 0.7504], ["Cu", "2a", 0, 0, 0], ["Mg", "2d", 0.5, 0, 0.5], ["F", "4e", 0.1713, 0.011, 0.2435], ["F", "4e", 0.2636, 0.7113, 0.0385], ["F", "4e", 0.3274, 0.2242, 0.0369]], "relaxed_in": "r²SCAN+U (U = 3 eV on Cu)", "before_relaxation": {"source": "a calculated one from the Alexandria database", "space_group": "P2_1/c", "cell": {"a": 5.713, "b": 5.75, "c": 9.617, "beta": 125.98}, "sites": [["Ag", "4e", 0.2568, 0.0302, 0.7502], ["Cu", "2a", 0, 0, 0], ["Mg", "2d", 0.5, 0, 0.5], ["F", "4e", 0.1712, 0.0134, 0.2442], ["F", "4e", 0.2576, 0.7052, 0.0384], ["F", "4e", 0.3327, 0.2187, 0.0361]]}}, "notes_on_the_results": {"notes": ["The lowest orders that were compared lie within 1 meV per magnetic atom of each other, so in this method the crystal would order only below about 10 K, if at all, unless other pairs of spins couple more strongly.", "Through its 8 F, Ag shares faces with 1 Cu and 1 Mg, edges with 4 Ag, 2 Cu and 2 Mg, and corners with 6 Ag, 1 Cu and 1 Mg. Through its 6 F, Cu shares faces with 2 Ag, edges with 4 Ag, and corners with 2 Ag and 6 Mg. Through its 6 F, Mg shares faces with 2 Ag, edges with 4 Ag, and corners with 2 Ag and 6 Cu.", "The magnetic order is undecided, since the lowest states are too close to rank with confidence.", "The gap depends on the order: in r²SCAN+U and on the same k-points, another state, with a net moment of 1.0 μB per formula unit, has a gap that is 0.10 eV narrower.", "Occupations of the d shells' natural orbitals, out of 1 for each spin, with U = 3 eV on Cu: Cu, majority 1.00 × 3, 0.99 × 2 and minority 1.00 × 4, 0.18.", "The electrons with a U may settle in several states, and this is the lowest that a search found in this cell.", "The band gap is direct, at Γ."]}, "run_times": {"relaxation_and_ground_state": ["The learned potential PET-MAD, first guess at the structure, which DFT may not use (20 atoms): 10 s on 4 vCPUs (AMD EPYC).", "r²SCAN+U single point, 9 runs (20 atoms): from 9 s (36 k-points, light settings) to 29 s (48 k-points, spin-polarised, light settings) on 4 vCPUs (AMD EPYC), summing to 2.9 min.", "r²SCAN+U single point, 9 runs (spin-polarised): from 8 s (20 atoms, 36 k-points, light settings) to 34 s (20 atoms, 150 k-points) on 16 vCPUs (AMD EPYC), summing to 3.2 min.", "r²SCAN+U search for the lowest filling of the orbitals, 2 runs (20 atoms, 12 k-points, spin-polarised, light settings): 18 to 69 s each on 4 vCPUs (AMD EPYC).", "r²SCAN+U relaxation (20 atoms, 36 k-points, spin-polarised, 8 steps): 20 s on 16 vCPUs (AMD EPYC).", "r²SCAN+U single point with band energies, 2 runs (20 atoms, 150 k-points, spin-polarised): 32 s (bands at 66 k-points) and 47 s (bands at 146 k-points) on 16 vCPUs (AMD EPYC).", "Together these used 96 vCPU-minutes."]}}